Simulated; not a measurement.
{"formula": "Sr2MnMoO6", "space_group": "P1", "property": "band gap and magnetic moments under pressure", "method": {"name": "r²SCAN+U (U = 1.7 eV on Mn and 2.7 eV on Mo), from cells of slightly less and more volume with the shape and atoms relaxed, at 0 K", "program": "dft", "known_error": "In our tests of r²SCAN on nine mostly stiff crystals without moments, the gap's dE/d ln V was on average 1.0 eV from the measured one and its dE/dP 7 meV per GPa, though a soft crystal's error per GPa can be many times that, and those tests say nothing of a magnet's slopes."}, "notes": ["The remaining notes are on the crystal's structure and ground state.", "The gap in r²SCAN+U may be too narrow, but a U on Mo or W can also open a gap in a crystal that is really a metal.", "r²SCAN+U can choose the wrong magnetic order, or give one to a crystal that really has none."], "caution": "The crystal's structure or ground state is in some doubt; see the notes after the results.", "values": {"gap_slope_with_pressure_meV_per_GPa": -18.3, "gap_slope_with_log_volume_eV": 2.45, "least_direct_gap_slope_with_log_volume_eV": 2.03, "log_moment_slope_with_log_volume": 0.25, "hydrostatic_bulk_modulus_GPa": 134}, "structure": {"cell": {"a": 5.591, "b": 5.678, "c": 9.78, "alpha": 73.02, "beta": 72.82, "gamma": 59.67}, "sites": [["Sr", "1a", 0, 0, 0], ["Sr", "1a", 0.2309, 0.2261, 0.2698], ["Sr", "1a", 0.4816, 0.4804, 0.5346], ["Sr", "1a", 0.7431, 0.7534, 0.7556], ["Mn", "1a", 0.1147, 0.1161, 0.6403], ["Mn", "1a", 0.6153, 0.6168, 0.1389], ["Mo", "1a", 0.3666, 0.3753, 0.8978], ["Mo", "1a", 0.8581, 0.8536, 0.3837], ["O", "1a", 0.0199, 0.5354, 0.0318], ["O", "1a", 0.0144, 0.9531, 0.4912], ["O", "1a", 0.1932, 0.6937, 0.2559], ["O", "1a", 0.2125, 0.2923, 0.7808], ["O", "1a", 0.2674, 0.757, 0.7556], ["O", "1a", 0.4556, 0.0231, 0.0291], ["O", "1a", 0.4895, 0.0271, 0.5205], ["O", "1a", 0.5613, 0.4808, 0.9765], ["O", "1a", 0.6654, 0.7341, 0.3092], ["O", "1a", 0.7513, 0.1901, 0.2542], ["O", "1a", 0.7509, 0.1988, 0.7541], ["O", "1a", 0.9653, 0.4912, 0.5216]], "relaxed_in": "r²SCAN+U (U = 1.7 eV on Mn and 2.7 eV on Mo)", "starting_structure": "a calculated one from the Materials Project"}, "ground_state": {"method": "r²SCAN+U", "program": "dft", "energy_above_hull_meV_per_atom": 11, "band_gap_eV": 0.71, "magnetic_order": "antiferromagnetic"}, "notes_on_the_results": {"notes": ["With 2% less and more volume (steps of 0.02 in ln V), and the shape and atoms relaxed, in the same magnetic order, the pressure changes by +2.82 and −2.53 GPa, which is a bulk modulus of 134 GPa. Each 1% of volume changes a by 0.39%, b by 0.32% and c by 0.38%, and the angles too.", "The r²SCAN+U gap changes by −47 meV when squeezed and by +51 meV when stretched, so dE/d ln V is 2.45 eV and dE/dP is −18.3 meV per GPa.", "The least direct gap changes by −41 meV when squeezed and by +40 meV when stretched, so its dE/d ln V is 2.03 eV and its dE/dP is −15.2 meV per GPa.", "The integral of the spin density's size, which is 0.50 μB per atom, changes by −0.50% when squeezed and by +0.49% when stretched, so d ln m/d ln V is 0.25.", "The remaining notes are on the crystal's structure and ground state.", "Started from a learned potential's guess instead, DFT relaxes the crystal into another form, with space group C2/m and 12.83 Å³ per atom, which is 8 meV per atom lower.", "The crystal lies 11 meV per atom above another structure of this formula, a measured one (COD 1532956) in space group P2_1/c."]}, "run_times": {"this_property": ["r²SCAN+U relaxation in a fixed cell, 9 runs (40 atoms, 84 k-points, spin-polarised): from 3.6 min (8 steps) to 17 min (10 steps) on 16 vCPUs, summing to 95 min.", "r²SCAN+U single point with band energies, 3 runs (40 atoms, 84 k-points, spin-polarised): from 1.7 min (bands at 50 k-points) to 6.7 min (bands at 81 k-points) on 16 vCPUs, summing to 14 min.", "Together these used 29 vCPU-hours."]}}